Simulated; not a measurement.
{"formula": "Cs2Li2SrBr6", "space_group": "C2/m", "property": "effective masses", "method": {"name": "r²SCAN+rVV10 without spin–orbit coupling or phonons, as the bare bands' conductivity masses, averaged over each edge's carriers at 300 K", "program": "The DFT code and BoltzTraP2 26.3.1", "known_error": "In our tests against HSE06 with spin–orbit coupling, r²SCAN's mean masses were 8% off for the electrons of 12 semiconductors and 13% off for the holes of nine, which were mostly too light."}, "notes": ["A carrier's mass is the harmonic mean over directions.", "The distance to the next band is the least at one k-point, among the states within 0.1 eV of the edge.", "Values are capped at 50 mₑ. A heavier mass is only rough, and the interpolation's noise can make it far too light.", "Coordinates of k are in the reciprocal axes of the conventional cell.", "The remaining notes are on the crystal's structure and ground state.", "The gap of a halide in r²SCAN+rVV10 is typically 25 to 35% too narrow, by our tests."], "values": {"electron_mass_mₑ": 0.39, "electron_masses_by_direction_mₑ": {"at 4° from the normal to the ab plane": 0.36, "at 4° from a": 0.41, "along b": 0.42}, "electron_density_of_states_mass_mₑ": 0.39, "effective_density_of_conduction_states_at_300_K_per_cm3": 6e+18, "conduction_bottom_at": "Γ", "distance_to_the_next_conduction_band_eV": 0.82, "hole_mass_mₑ": 2.6, "hole_masses_by_direction_mₑ": {"along b": 1.2, "along c": 2.8, "normal to the bc plane": "over 50"}, "hole_density_of_states_mass_mₑ": 4.8, "effective_density_of_valence_states_at_300_K_per_cm3": 2.6e+20, "valence_top_at": "zone-boundary point k = (1, 0, 0)", "distance_to_the_next_valence_band_eV": 0.1}, "structure": {"cell": {"a": 13.774, "b": 7.915, "c": 8.275, "beta": 117.2}, "sites": [["Cs", "4i", 0.2195, 0, 0.6883], ["Li", "4i", 0.4366, 0, 0.2623], ["Sr", "2a", 0, 0, 0], ["Br", "4i", 0.2437, 0, 0.1463], ["Br", "8j", 0.0432, 0.2512, 0.2989]], "relaxed_in": "r²SCAN+rVV10", "starting_structure": "a calculated one from the Alexandria database"}, "ground_state": {"method": "r²SCAN+rVV10", "program": "dft", "energy_above_hull_meV_per_atom": 63, "magnetic_order": "none"}, "notes_on_the_results": {"notes": ["The valence band comes within 0.02 eV of its top at Γ too.", "Holes, whose edge lies at the zone-boundary point k = (1, 0, 0): 1.23 mₑ along b, 2.82 along c and 160 normal to the bc plane, with a harmonic mean of 2.56. Their band comes within 0.02 eV of that edge at Γ, where the gap counts as direct. Their density-of-states mass, with all bands and valleys, is 4.75 mₑ. At the edge's own wavevector, the next band lies 0.28 eV lower. Among the states within 0.1 eV of the edge, that vertical distance falls to about 0.10 eV."]}, "run_times": {"this_property": ["r²SCAN+rVV10 single point with band energies, 6 runs (11 atoms, 3×3×3 k-mesh): from 7 s (bands at 42 k-points) to 28 s (bands at 320 k-points) on 16 vCPUs (Intel Xeon), summing to 1.8 min.", "BoltzTraP2, band interpolation and Boltzmann transport (11 atoms, 8 bands, 561 irreducible k-points): 22 s on 4 vCPUs (AMD EPYC).", "Together these used 30 vCPU-minutes."]}}